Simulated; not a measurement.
{"formula": "C10H14LiN5O3", "space_group": "P-1", "property": "electric field gradients and quadrupole couplings", "method": {"name": "r²SCAN+rVV10", "program": "dft", "known_error": "In our tests on 74 crystals, 83 quadrupole couplings of various elements lay typically 10% from the measured ones, and within 25% four times in five, though small ones can be far off."}, "notes": ["The gradients are for atoms at rest. Vzz is the tensor's principal value of largest size. A coupling is the size of eQVzz/h, for the isotope's tabulated quadrupole moment Q (Stone, IAEA, INDC(NDS)-0833, 2021). A site's number counts its element's sites in the structure's order.", "Our tests had no ²H, and no ¹⁴N in a molecule. Where water or a CH₃, NH₃ or NH₄ group turns, a measured coupling is an average, and can be far smaller.", "The remaining notes are on the crystal's structure and ground state.", "In a crystal of molecules, the gap in r²SCAN+rVV10 was typically 35 to 45% narrower than by G₀W₀ in our tests."], "caution": "Some of these results are doubtful; see the notes after them.", "structure": {"cell": {"a": 9.163, "b": 9.127, "c": 9.356, "alpha": 106.6, "beta": 111.23, "gamma": 103.66}, "sites": [["Li", "2i", 0.0402, 0.2899, 0.467], ["C", "2i", 0.0659, 0.0298, 0.8062], ["C", "2i", 0.1561, 0.5919, 0.217], ["C", "2i", 0.1766, 0.4654, 0.2694], ["C", "2i", 0.2088, 0.9699, 0.8483], ["C", "2i", 0.2236, 0.656, 0.1247], ["C", "2i", 0.2195, 0.0696, 0.4033], ["C", "2i", 0.2714, 0.3698, 0.2412], ["C", "2i", 0.3404, 0.2191, 0.5642], ["C", "2i", 0.3454, 0.3916, 0.8095], ["C", "2i", 0.3479, 0.8343, 0.722], ["O", "2i", 0.0846, 0.1111, 0.3143], ["O", "2i", 0.2055, 0.8812, 0.6933], ["O", "2i", 0.2423, 0.2736, 0.6399], ["N", "2i", 0.0234, 0.5676, 0.3614], ["N", "2i", 0.0589, 0.6518, 0.2765], ["N", "2i", 0.0916, 0.4542, 0.3598], ["N", "2i", 0.2836, 0.7104, 0.0522], ["N", "2i", 0.3546, 0.2977, 0.2171], ["H", "2i", 0.0548, 0.0891, 0.9195], ["H", "2i", 0.0867, 0.1187, 0.7513], ["H", "2i", 0.1691, 0.9663, 0.4316], ["H", "2i", 0.1957, 0.8882, 0.9127], ["H", "2i", 0.2609, 0.4224, 0.859], ["H", "2i", 0.2837, 0.0337, 0.328], ["H", "2i", 0.3295, 0.0757, 0.9305], ["H", "2i", 0.3412, 0.7729, 0.6002], ["H", "2i", 0.3459, 0.7495, 0.7842], ["H", "2i", 0.4094, 0.3193, 0.5423], ["H", "2i", 0.4217, 0.3385, 0.883], ["H", "2i", 0.4291, 0.5033, 0.8156], ["H", "2i", 0.4321, 0.1845, 0.6472], ["H", "2i", 0.4658, 0.9437, 0.7999]], "relaxed_in": "r²SCAN+rVV10", "starting_structure": "a measured one from the Crystallography Open Database"}, "values": {"sites": {"Li": {"Vzz_1e21_V_per_m2": -0.057, "asymmetry": 0.82, "isotope": "7Li", "quadrupole_coupling_size_MHz": 0.055, "highest_NQR_line_MHz": 0.031}, "C1": {"Vzz_1e21_V_per_m2": 4.2, "asymmetry": 0.18}, "C2": {"Vzz_1e21_V_per_m2": 0.59, "asymmetry": 0.73}, "C3": {"Vzz_1e21_V_per_m2": 0.59, "asymmetry": 1.0}, "C4": {"Vzz_1e21_V_per_m2": 4.11, "asymmetry": 0.12}, "C5": {"Vzz_1e21_V_per_m2": -3.35, "asymmetry": 0.02}, "C6": {"Vzz_1e21_V_per_m2": 4.03, "asymmetry": 0.21}, "C7": {"Vzz_1e21_V_per_m2": -3.31, "asymmetry": 0.02}, "C8": {"Vzz_1e21_V_per_m2": 3.94, "asymmetry": 0.09}, "C9": {"Vzz_1e21_V_per_m2": 4.43, "asymmetry": 0.12}, "C10": {"Vzz_1e21_V_per_m2": 4.26, "asymmetry": 0.03}, "O1": {"Vzz_1e21_V_per_m2": -18.8, "asymmetry": 0.89, "isotope": "17O", "quadrupole_coupling_size_MHz": 11.6, "highest_NQR_line_MHz": 3.13}, "O2": {"Vzz_1e21_V_per_m2": -18.8, "asymmetry": 0.84, "isotope": "17O", "quadrupole_coupling_size_MHz": 11.6, "highest_NQR_line_MHz": 3.15}, "O3": {"Vzz_1e21_V_per_m2": -18.9, "asymmetry": 0.84, "isotope": "17O", "quadrupole_coupling_size_MHz": 11.7, "highest_NQR_line_MHz": 3.18}, "N1": {"Vzz_1e21_V_per_m2": -8.63, "asymmetry": 0.61, "Vzz_axis": "at 55° to its shortest bond (to N)", "isotope": "14N", "quadrupole_coupling_size_MHz": 4.26, "highest_NQR_line_MHz": 3.85}, "N2": {"Vzz_1e21_V_per_m2": -9.18, "asymmetry": 0.24, "Vzz_axis": "at 61° to its shortest bond (to N)", "isotope": "14N", "quadrupole_coupling_size_MHz": 4.54, "highest_NQR_line_MHz": 3.68}, "N3": {"Vzz_1e21_V_per_m2": -8.41, "asymmetry": 0.4, "Vzz_axis": "at 61° to its shortest bond (to N)", "isotope": "14N", "quadrupole_coupling_size_MHz": 4.16, "highest_NQR_line_MHz": 3.53}, "N4": {"Vzz_1e21_V_per_m2": -8.23, "asymmetry": 0.23, "Vzz_axis": "towards a neighbouring C", "isotope": "14N", "quadrupole_coupling_size_MHz": 4.07, "highest_NQR_line_MHz": 3.28}, "N5": {"Vzz_1e21_V_per_m2": -8.14, "asymmetry": 0.15, "Vzz_axis": "towards a neighbouring C", "isotope": "14N", "quadrupole_coupling_size_MHz": 4.02, "highest_NQR_line_MHz": 3.17}, "H1": {"Vzz_1e21_V_per_m2": 2.66, "asymmetry": 0.07, "isotope": "2H", "quadrupole_coupling_size_MHz": 0.184, "highest_NQR_line_MHz": 0.141}, "H2": {"Vzz_1e21_V_per_m2": 2.59, "asymmetry": 0.11, "isotope": "2H", "quadrupole_coupling_size_MHz": 0.179, "highest_NQR_line_MHz": 0.139}, "H3": {"Vzz_1e21_V_per_m2": 2.59, "asymmetry": 0.1, "isotope": "2H", "quadrupole_coupling_size_MHz": 0.179, "highest_NQR_line_MHz": 0.138}, "H4": {"Vzz_1e21_V_per_m2": 2.59, "asymmetry": 0.08, "isotope": "2H", "quadrupole_coupling_size_MHz": 0.179, "highest_NQR_line_MHz": 0.137}, "H5": {"Vzz_1e21_V_per_m2": 2.78, "asymmetry": 0.09, "isotope": "2H", "quadrupole_coupling_size_MHz": 0.192, "highest_NQR_line_MHz": 0.148}, "H6": {"Vzz_1e21_V_per_m2": 2.62, "asymmetry": 0.07, "isotope": "2H", "quadrupole_coupling_size_MHz": 0.181, "highest_NQR_line_MHz": 0.139}, "H7": {"Vzz_1e21_V_per_m2": 2.63, "asymmetry": 0.06, "isotope": "2H", "quadrupole_coupling_size_MHz": 0.182, "highest_NQR_line_MHz": 0.139}, "H8": {"Vzz_1e21_V_per_m2": 2.82, "asymmetry": 0.08, "isotope": "2H", "quadrupole_coupling_size_MHz": 0.195, "highest_NQR_line_MHz": 0.15}, "H9": {"Vzz_1e21_V_per_m2": 2.68, "asymmetry": 0.08, "isotope": "2H", "quadrupole_coupling_size_MHz": 0.185, "highest_NQR_line_MHz": 0.142}, "H10": {"Vzz_1e21_V_per_m2": 2.62, "asymmetry": 0.07, "isotope": "2H", "quadrupole_coupling_size_MHz": 0.181, "highest_NQR_line_MHz": 0.139}, "H11": {"Vzz_1e21_V_per_m2": 2.66, "asymmetry": 0.1, "isotope": "2H", "quadrupole_coupling_size_MHz": 0.184, "highest_NQR_line_MHz": 0.142}, "H12": {"Vzz_1e21_V_per_m2": 2.64, "asymmetry": 0.09, "isotope": "2H", "quadrupole_coupling_size_MHz": 0.183, "highest_NQR_line_MHz": 0.141}, "H13": {"Vzz_1e21_V_per_m2": 2.62, "asymmetry": 0.07, "isotope": "2H", "quadrupole_coupling_size_MHz": 0.181, "highest_NQR_line_MHz": 0.139}, "H14": {"Vzz_1e21_V_per_m2": 2.66, "asymmetry": 0.08, "isotope": "2H", "quadrupole_coupling_size_MHz": 0.184, "highest_NQR_line_MHz": 0.142}}}, "ground_state": {"method": "r²SCAN+rVV10", "program": "dft", "energy_above_hull_meV_per_atom": 320, "magnetic_order": "none"}, "notes_on_the_results": {"notes": ["By Löwdin's projections, N1's p orbital along the axis of Vzz holds 1.48 electrons, and the two across it 1.08 each on average; N2's p orbital along the axis of Vzz holds 1.54 electrons, and the two across it 1.10 each on average; N3's p orbital along the axis of Vzz holds 1.54 electrons, and the two across it 1.12 each on average. These counts move charge from anions to cations, so they compare only between sites with like neighbours, and to about 0.03 electron. In our tests such counts followed large changes of a gradient, but not always those of about 10%.", "Where the asymmetry is near 1, Vzz's sign and axis say little.", "The remaining notes are on the crystal's structure and ground state.", "Its volume ends 6% smaller than in the measured structure from which it began. The calculation leaves out thermal and zero-point expansion."]}, "run_times": {"this_property": ["r²SCAN+rVV10 single point with electric field gradients (66 atoms, 4×4×4 k-mesh): 20 s on 16 vCPUs (AMD EPYC).", "r²SCAN+rVV10 single point (66 atoms, 4×4×4 k-mesh): 43 s on 16 vCPUs (AMD EPYC).", "Together these used 17 vCPU-minutes."]}}